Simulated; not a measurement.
{"material": "P6₃/mmc Cr₂AlC(0001) on P6₃/mmc TiSe(10-10)", "family": "joints between two conductors", "design": {"substrate": "TiSe", "film": "Cr2AlC", "fit": 1}, "method": "One abrupt interface between two stoichiometric slabs in vacuum, at 0 K, with the film strained to the substrate. Indices are on the axes of each space group's standard setting. Each crystal was relaxed beforehand in r²SCAN+rVV10 in VASP. The learned potential PET-MAD ranked its faces and endings, and with D3 chose the arrangement, and but for magnetic metals and some other magnets set the film's thinning and inner displacements and each slab's far face, which DFT holds as they are. r²SCAN+rVV10 in our DFT code (PAW, 480 eV, dipole correction) relaxed up to 6 Å on each side of the interface, and the same atoms of each slab alone, for up to three pairs of endings. The values are those of the pair with the highest work of separation less the cost of its two cuts, which is the potential's less what the bare slabs gain in DFT.", "check_against_measurements": {"summary": "The works were compared with published values for 30 pairs. The 6 pairs of solid elements, whose values rest on estimated surface energies, were 0.27 J/m² off (root mean square), but the 24 of a metal on a carbide, nitride or boride, mostly measured as liquid drops and then raised by 28% (the median by which the solid metals' calculated surface energies exceed their liquids' measured surface tensions), were 1.3 J/m² too high on average, and their differences hardly beat predicting none (1.15 against 1.26 J/m²). The work functions of 41 faces, nearly all of elements, were 0.31 eV off, and 0.11 eV too low on average. Works between other compounds, and the distance, are unchecked. About a fifth of the library was added after this comparison: most of its magnets, ordered alloys and semimetals, every crystal of over 24 atoms, and those with Pr, Nd or a noble gas.", "properties": {"work of separation": {"bar": "missed, with an error in a change of 1.18 J/m², against a bar of 0.45 and 1.44 for predicting no change", "least_change_taken_as_resolved": "1.45 J/m²"}, "contact potential": {"bar": "missed, with an error in a change of 0.41 eV, against a bar of 0.30 and 0.82 for predicting no change", "least_change_taken_as_resolved": "0.45 eV"}}}, "warnings": ["Cr₂AlC is taken to have no magnetic order, and so has no spin here, whether or not r²SCAN would give it a moment.", "Nothing tests how far the two crystals would react in time, or whether this interface could be grown. Other faces, endings or oxygen contents can give very different values."], "caution": "Some of these results are doubtful; see the notes after them.", "substrate": {"formula": "TiSe", "space_group": "P6_3/mmc", "lattice_lengths_A": [3.415, 3.415, 6.753], "face": "(10-10)", "cells_in_the_ending": 1, "outer_planes_before_relaxing": "Se, Ti₂ at 1.0 Å, Se at 2.0 Å, Se at 3.0 Å", "on_the_relaxed_bare_face": "each element's outermost atom lies at a depth of 0.0 Å for Se and 1.2 Å for Ti", "bare_work_function_eV": 3.93}, "film": {"formula": "Cr2AlC", "space_group": "P6_3/mmc", "lattice_lengths_A": [2.824, 2.824, 12.603], "face": "(0001)", "cells_in_the_ending": 1, "outer_planes_before_relaxing": "Cr, C at 1.1 Å, Cr at 2.1 Å", "on_the_relaxed_bare_face": "each element's outermost atom lies at a depth of 0.0 Å for Cr, 1.0 Å for C and 4.2 Å for Al", "note": "The lattice lengths are the unstrained crystal's, and the bare levels the strained film's.", "bare_work_function_eV": 4.72}, "fit": "10 cells of Cr₂AlC(0001) on 3 of TiSe(10-10), with [5-4-10] along [1-21-3], in 69.2 Å² and 128 atoms; the film is strained by +2.1% and −1.9% in the plane and −0.2% along its normal", "values": {"work_of_separation_J_per_m2": 3.03, "shortest_distance_across_A": 2.36, "contact_potential_eV": 0.79}, "standard_errors": {}, "definitions": {"work_of_separation_J_per_m2": "The energy to part the interface into two relaxed slabs, with the film still strained.", "shortest_distance_across_A": "The shortest distance between an atom of the substrate and one of the film.", "contact_potential_eV": "The film's work function less the substrate's, on the bare faces that join."}, "search": ["the learned potential PET-MAD, with D3's dispersion, relaxed 32 placings of 2 pairs of endings, and has a work of separation of 3.10 J/m² for this one", "TiSe ends, before relaxing and in one cell of its face, in Se, Ti₂ at 1.0 Å, Se at 2.0 Å, Se at 3.0 Å", "Cr₂AlC ends, before relaxing and in one cell of its face, in Cr, C at 1.1 Å, Cr at 2.1 Å"], "other_endings": ["in the same DFT with Cr₂AlC ending in Al, Cr at 2.1 Å, which ranks 1.34 J/m² behind: contact potential +0.58 eV and work of separation 1.64 J/m², with a bare work function of 4.51 eV for Cr₂AlC and Al–Se nearest across (its joined cell's furthest atom, of Ti, moved 0.58 Å)"], "bonding": "shortest distance across 2.36 Å (Cr–Se, the film's atom first); contacts within 1.17 times their covalent radii and 0.7 Å of both atoms' shortest: Cr–Se 11.6 per nm² at 2.36–2.69 Å, Cr–Ti 24.6 per nm² at 2.54–3.19 Å", "structure": {"cell_A": [[3.415, 6.753, 0.0], [-6.829, 6.753, 0.0], [0.0, 0.0, 38.4]], "symbols": "Se Ti Ti Se Se Ti Ti Se Se Ti Ti Se Se Ti Ti Se Se Ti Ti Se Se Ti Ti Se Se Ti Ti Se Se Ti Ti Se Se Ti Ti Se Se Ti Ti Se Se Ti Ti Se Se Ti Ti Se Al Cr C Cr Al Cr C Cr Al Cr C Cr Al Cr C Cr Al Cr C Cr Al Cr C Cr Al Cr C Cr Al Cr C Cr Al Cr C Cr Al Cr C Cr Al Cr C Cr Al Cr C Cr Al Cr C Cr Al Cr C Cr Al Cr C Cr Al Cr C Cr Al Cr C Cr Al Cr C Cr Al Cr C Cr Al Cr C Cr", "substrate_atoms": 48, "positions_from_the_learned_potential_A": [[-3.42, 8.44, 7.58], [-1.71, 6.95, 8.86], [-1.71, 9.93, 8.86], [-3.42, 5.07, 9.45], [-1.71, 8.44, 10.77], [-0.0, 6.71, 11.56], [-3.42, 3.42, 11.57], [-5.12, 5.07, 12.57], [-3.41, 8.43, 13.57], [-1.7, 6.72, 14.51], [-1.7, 10.14, 14.5], [-3.43, 5.06, 15.55], [-1.7, 8.45, 16.56], [-3.38, 7.0, 17.88], [-3.42, 9.97, 17.8], [-5.14, 5.15, 18.31], [-0.0, 1.69, 7.58], [-5.12, 6.95, 8.86], [-5.12, 9.93, 8.86], [-3.42, 11.82, 9.45], [-5.13, 8.44, 10.77], [-3.42, 6.71, 11.56], [-3.42, 10.17, 11.57], [1.71, 5.07, 12.57], [-0.0, 1.69, 13.58], [-5.13, 6.74, 14.5], [-5.11, 10.14, 14.49], [-3.41, 11.8, 15.56], [-5.11, 8.46, 16.55], [-0.0, 0.26, 17.82], [0.03, 3.21, 17.87], [1.73, 5.1, 18.28], [-0.0, 8.44, 7.58], [1.7, 6.95, 8.86], [-1.71, 3.18, 8.86], [-0.0, 5.07, 9.45], [1.7, 8.44, 10.77], [-3.42, 13.46, 11.56], [-0.0, 3.42, 11.57], [-1.71, 5.07, 12.57], [-0.0, 8.43, 13.57], [1.7, 6.74, 14.52], [-1.71, 3.4, 14.49], [0.01, 5.03, 15.55], [-1.72, 1.73, 16.58], [0.03, 7.02, 17.95], [-0.1, 9.98, 17.87], [-1.71, 5.07, 18.27], [-5.84, 8.28, 30.82], [-0.6, 1.07, 28.65], [-6.28, 6.69, 27.59], [-5.82, 8.26, 26.51], [-0.56, 1.05, 24.42], [-5.79, 8.27, 22.28], [-6.29, 6.71, 21.2], [-0.55, 1.11, 20.08], [0.31, 4.23, 30.82], [-1.28, 3.77, 28.65], [-0.13, 2.64, 27.59], [0.33, 4.21, 26.51], [-1.25, 3.76, 24.43], [0.32, 4.2, 22.33], [-0.11, 2.64, 21.24], [-1.3, 3.74, 20.22], [2.36, 6.25, 30.82], [0.77, 5.8, 28.65], [1.92, 4.67, 27.59], [2.38, 6.24, 26.51], [0.8, 5.79, 24.42], [2.4, 6.25, 22.29], [1.89, 4.65, 21.29], [0.74, 5.85, 20.28], [-2.42, 4.9, 30.82], [-4.01, 4.45, 28.65], [-2.87, 3.32, 27.59], [-2.4, 4.89, 26.51], [-3.99, 4.44, 24.42], [-2.41, 4.91, 22.34], [-2.85, 3.29, 21.3], [-3.98, 4.4, 20.25], [-0.37, 6.93, 30.82], [-1.96, 6.47, 28.65], [-0.82, 5.34, 27.59], [-0.35, 6.91, 26.51], [-1.94, 6.47, 24.42], [-0.35, 6.95, 22.34], [-0.83, 5.35, 21.29], [-1.94, 6.52, 20.18], [-1.74, 2.2, 30.82], [0.09, 8.5, 28.65], [1.23, 7.37, 27.59], [-1.72, 2.19, 26.51], [0.12, 8.49, 24.43], [-1.71, 2.17, 22.33], [1.25, 7.4, 21.23], [0.08, 8.5, 20.12], [-3.1, 7.6, 30.82], [-4.69, 7.15, 28.65], [-3.55, 6.02, 27.59], [-3.08, 7.59, 26.51], [-4.67, 7.13, 24.41], [-3.07, 7.61, 22.29], [-3.55, 6.04, 21.24], [-4.65, 7.15, 20.11], [-1.06, 9.63, 30.82], [-2.64, 9.17, 28.65], [-1.5, 8.04, 27.59], [-1.03, 9.61, 26.51], [-2.62, 9.16, 24.42], [-1.05, 9.62, 22.31], [-1.48, 8.07, 21.22], [-2.67, 9.16, 20.06], [-3.79, 10.3, 30.82], [1.45, 3.1, 28.65], [-4.23, 8.72, 27.59], [-3.77, 10.29, 26.51], [1.48, 3.07, 24.41], [-3.74, 10.28, 22.29], [-4.23, 8.72, 21.16], [1.43, 3.13, 20.12], [-5.15, 5.58, 30.82], [-3.33, 11.87, 28.65], [-2.18, 10.75, 27.59], [-5.13, 5.56, 26.51], [-3.3, 11.86, 24.41], [-5.16, 5.57, 22.29], [-2.19, 10.73, 21.2], [-3.4, 11.87, 20.13]], "relaxed_positions_A": [[-3.42, 8.44, 7.58], [-1.71, 6.95, 8.86], [-1.71, 9.93, 8.86], [-3.42, 5.07, 9.45], [-1.71, 8.44, 10.77], [-0.0, 6.71, 11.56], [-3.42, 3.42, 11.57], [-5.12, 5.07, 12.57], [-3.41, 8.44, 13.58], [-1.7, 6.73, 14.54], [-1.71, 10.14, 14.56], [-3.42, 5.07, 15.54], [-1.68, 8.43, 16.59], [-3.37, 7.0, 17.96], [-3.37, 10.01, 17.82], [-5.11, 5.19, 18.34], [-0.0, 1.69, 7.58], [-5.12, 6.95, 8.86], [-5.12, 9.93, 8.86], [-3.42, 11.82, 9.45], [-5.13, 8.44, 10.77], [-3.42, 6.71, 11.56], [-3.42, 10.17, 11.57], [1.71, 5.07, 12.57], [0.0, 1.7, 13.59], [-5.13, 6.75, 14.54], [-5.09, 10.14, 14.54], [-3.4, 11.83, 15.57], [-5.1, 8.47, 16.6], [-0.0, 0.21, 17.82], [0.02, 3.23, 17.9], [1.73, 5.05, 18.31], [-0.0, 8.44, 7.58], [1.7, 6.95, 8.86], [-1.71, 3.18, 8.86], [-0.0, 5.07, 9.45], [1.7, 8.44, 10.77], [-3.42, 13.46, 11.56], [-0.0, 3.42, 11.57], [-1.71, 5.07, 12.57], [0.0, 8.44, 13.58], [1.72, 6.75, 14.56], [-1.71, 3.4, 14.54], [0.02, 5.05, 15.55], [-1.72, 1.74, 16.61], [0.09, 7.0, 18.01], [-0.13, 9.97, 17.97], [-1.71, 5.08, 18.28], [-5.86, 8.27, 30.81], [-0.62, 1.06, 28.64], [-6.31, 6.69, 27.59], [-5.84, 8.26, 26.51], [-0.56, 1.03, 24.42], [-5.82, 8.27, 22.31], [-6.32, 6.7, 21.25], [-0.6, 1.07, 20.15], [0.28, 4.22, 30.81], [-1.31, 3.76, 28.64], [-0.16, 2.63, 27.59], [0.3, 4.2, 26.51], [-1.27, 3.73, 24.44], [0.31, 4.19, 22.38], [-0.15, 2.63, 21.25], [-1.32, 3.78, 20.27], [2.33, 6.24, 30.81], [0.74, 5.79, 28.64], [1.89, 4.66, 27.59], [2.35, 6.23, 26.51], [0.79, 5.77, 24.44], [2.36, 6.23, 22.34], [1.89, 4.63, 21.33], [0.72, 5.81, 20.31], [-2.45, 4.89, 30.81], [-4.04, 4.44, 28.64], [-2.89, 3.31, 27.59], [-2.43, 4.88, 26.51], [-4.01, 4.41, 24.43], [-2.44, 4.88, 22.38], [-2.88, 3.27, 21.33], [-4.0, 4.41, 20.3], [-0.4, 6.92, 30.81], [-1.99, 6.46, 28.64], [-0.84, 5.34, 27.59], [-0.38, 6.91, 26.51], [-1.95, 6.45, 24.44], [-0.39, 6.94, 22.38], [-0.84, 5.33, 21.35], [-1.97, 6.45, 20.26], [-1.77, 2.19, 30.81], [0.06, 8.49, 28.64], [1.2, 7.36, 27.59], [-1.75, 2.18, 26.51], [0.11, 8.47, 24.44], [-1.74, 2.16, 22.34], [1.22, 7.38, 21.27], [0.06, 8.48, 20.18], [-3.13, 7.6, 30.81], [-4.72, 7.14, 28.64], [-3.58, 6.01, 27.59], [-3.11, 7.58, 26.51], [-4.68, 7.11, 24.42], [-3.12, 7.6, 22.31], [-3.59, 6.02, 21.32], [-4.7, 7.09, 20.18], [-1.08, 9.62, 30.81], [-2.67, 9.17, 28.64], [-1.53, 8.04, 27.59], [-1.06, 9.61, 26.51], [-2.63, 9.13, 24.43], [-1.08, 9.6, 22.35], [-1.51, 8.04, 21.23], [-2.68, 9.14, 20.1], [-3.82, 10.3, 30.81], [1.42, 3.09, 28.64], [-4.26, 8.71, 27.59], [-3.79, 10.28, 26.51], [1.47, 3.05, 24.43], [-3.78, 10.25, 22.31], [-4.26, 8.7, 21.17], [1.41, 3.13, 20.17], [-5.18, 5.57, 30.81], [-3.36, 11.87, 28.64], [-2.21, 10.74, 27.59], [-5.16, 5.55, 26.51], [-3.32, 11.83, 24.43], [-5.19, 5.56, 22.35], [-2.21, 10.71, 21.24], [-3.38, 11.87, 20.19]], "largest_force_eV_per_A": 0.063}, "notes_on_the_results": {"warnings": ["The calculated cell of TiSe differs in shape from its measured one by over 5%, so the fit and the strains may not be the real crystal's."]}, "run_times": ["structure search with the learned potential PET-MAD and D3 (128 atoms): 178 s on 16 vCPUs (AMD EPYC).", "r²SCAN+rVV10 relaxation of a slab in our DFT code, 5 runs (48 to 128 atoms): 73 to 523 s each on 16 vCPUs (Intel Xeon).", "r²SCAN+rVV10 single point of a slab in our DFT code, 5 runs (48 to 128 atoms): 151 to 575 s each on 16 vCPUs (Intel Xeon)."]}